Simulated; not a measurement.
{"material": "amorphous Ge₃₉Si₁₇Se₄₄", "nominal_atomic_percent": {"Ge": 39.0, "Se": 44.0, "Si": 17.0}, "how_its_cells_were_made": "A learned potential (a NEP) cooled 6 melts of about 100 atoms (starting temperature 1200 K) at 0.7 K/ps, under 0.3 GPa, and another, PET-MAD, annealed them. VASP, in r²SCAN+rVV10 without spin, then relaxed each glass's atoms and volume at 0 K. The melts were cooled under a load, which was chosen to bring six trial glasses near their measured densities. So fast a quench leaves more disorder than a real glass has, and the composition may really crystallise or unmix.", "cell": "Number 1 of 6. One cell's values scatter about the glass's.", "atoms_in_the_cell": {"Ge": 39, "Se": 44, "Si": 17}, "structure": {"method": "A learned potential's quench, last relaxed in r²SCAN+rVV10 by our DFT code.", "cubic_cell_side_angstrom": 13.809, "positions_angstrom": {"Ge": [[1.11, 4.85, 4.85], [3.5, 6.42, 2.83], [0.85, 10.62, 3.47], [13.46, 4.74, 9.69], [1.62, 11.72, 11.68], [5.4, 5.73, 12.98], [6.05, 12.77, 4.24], [0.17, 12.83, 13.43], [8.12, 2.39, 3.44], [10.12, 12.7, 3.7], [9.43, 1.8, 9.09], [5.32, 5.15, 1.6], [2.22, 8.69, 9.55], [6.51, 8.78, 2.19], [8.64, 9.23, 11.98], [5.91, 10.4, 9.48], [5.98, 12.29, 10.96], [2.67, 10.67, 8.07], [5.73, 2.78, 2.59], [12.72, 13.21, 7.99], [5.86, 11.49, 13.23], [3.24, 12.51, 1.58], [1.16, 3.06, 6.98], [10.54, 2.27, 6.87], [8.22, 13.14, 8.38], [4.56, 8.53, 10.25], [0.76, 8.3, 13.63], [1.89, 6.94, 7.71], [0.99, 0.75, 8.43], [7.46, 5.12, 6.48], [6.99, 10.42, 4.09], [3.43, 11.23, 13.35], [6.79, 9.25, 13.55], [5.18, 0.2, 2.18], [9.2, 3.73, 5.23], [4.9, 8.03, 12.62], [12.73, 6.05, 6.05], [4.06, 8.81, 2.21], [2.36, 12.72, 9.49]], "Se": [[12.96, 10.98, 0.73], [7.87, 3.83, 8.8], [12.27, 4.43, 0.6], [1.18, 13.59, 1.69], [9.33, 10.83, 8.25], [0.47, 1.9, 10.52], [1.11, 5.99, 12.68], [11.43, 7.95, 0.24], [12.49, 3.78, 7.34], [0.82, 12.52, 5.06], [10.67, 5.03, 3.83], [3.87, 4.47, 11.72], [2.05, 4.5, 8.78], [12.76, 10.85, 7.68], [12.23, 0.65, 13.34], [10.7, 2.82, 10.92], [7.16, 2.67, 12.54], [9.36, 10.51, 4.32], [2.69, 1.53, 4.46], [12.44, 9.67, 10.85], [13.25, 7.04, 8.26], [5.42, 6.91, 8.65], [9.79, 11.16, 12.8], [6.85, 6.49, 2.99], [3.76, 0.94, 12.62], [2.03, 3.24, 1.25], [9.74, 2.09, 1.66], [3.48, 10.86, 3.44], [8.98, 7.04, 6.96], [4.97, 1.84, 9.45], [6.97, 13.04, 0.92], [12.94, 1.93, 3.52], [5.8, 2.43, 6.24], [5.16, 12.92, 6.51], [1.0, 6.49, 2.65], [7.99, 13.46, 10.79], [8.15, 0.2, 4.61], [10.62, 6.29, 10.59], [0.89, 8.86, 5.29], [3.59, 5.27, 5.06], [11.26, 0.08, 6.17], [8.89, 5.68, 0.06], [11.5, 13.1, 10.03], [5.83, 9.19, 5.83]], "Si": [[9.89, 7.25, 12.55], [0.89, 10.78, 6.51], [7.49, 4.94, 12.24], [8.08, 9.55, 9.64], [0.86, 9.41, 11.45], [5.06, 2.56, 11.61], [4.97, 10.76, 7.29], [3.08, 8.93, 0.04], [12.21, 1.14, 11.12], [0.65, 5.01, 0.84], [4.21, 13.8, 10.55], [7.7, 7.38, 8.81], [8.44, 5.62, 10.16], [11.47, 3.38, 2.47], [11.69, 9.97, 12.98], [4.48, 3.02, 4.62], [1.21, 2.92, 3.38]]}}, "density": {"method": "The volume that VASP's r²SCAN+rVV10 gave after the learned potential's quench.", "known_error": "It was about 4% under the measured density in 32 chalcogenide glasses and films.", "g_per_cm3": 4.28}, "thermal_conductivity": {"method": "Calculated by the harmonic theory of Allen and Feldman, in r²SCAN+rVV10 without spin, by our plane-wave PAW DFT code. That relaxed the cell's atoms again at its volume, to 0.003 eV/Å, and found its force constants by perturbation theory, at 300 eV and Γ. They were interpolated to 4×4×4 wavevectors. The long-ranged forces of the Born charges are left out in this cell, where the filled and empty levels at that k-point, which may be a defect's, lie within 0.5 eV, and the levels there are smeared by 0.05 eV. A mode's diffusivity sums its couplings to the others by the heat flux, and we gave that sum's delta function a Gaussian's standard deviation of 0.48 meV, which is four spacings of the lower half of the modes. The modes have Bose–Einstein statistics, and the structure is frozen at every temperature. Anharmonicity, the long free paths of sound waves, any electrons' heat and a film's interfaces are left out.", "known_error": "It usually reads low, and it failed its check on changes. For about 35 chalcogenide glasses and films at room temperature, it gave a median of about 0.75 of the measured value, and 0.6 to 1.15 for eight in ten. Most bulk selenides read about 0.7, as did Ge₂Sb₂Te₅, the best-measured film, while one laboratory's films and two Te-rich glasses mostly read high. It followed the changes among bulk Ge–Ga–Se glasses, but among like tellurides it did worse than assuming none. Other temperatures are unchecked, and many such glasses soften or crystallise below 600 K.", "at_300_k_w_per_m_k": 0.197, "along_x_y_and_z_at_300_k_w_per_m_k": [0.195, 0.223, 0.173], "by_temperature_w_per_m_k": {"100 K": 0.172, "150 K": 0.186, "200 K": 0.192, "250 K": 0.195, "300 K": 0.197, "400 K": 0.199, "500 K": 0.2, "600 K": 0.2}}, "run_times": ["r²SCAN+rVV10 relaxation, perturbation theory and Allen–Feldman sums in our DFT code (100 atoms): 673 s on 16 vCPUs (AMD EPYC)."]}